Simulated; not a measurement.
{"formula": "C13H17BCl2N2", "space_group": "Cc", "property": "effective masses", "method": {"name": "r²SCAN+rVV10 without spin–orbit coupling or phonons, as the bare bands' conductivity masses, averaged over each edge's carriers at 300 K", "program": "The DFT code and BoltzTraP2 26.3.1"}, "notes": ["A carrier's mass is the harmonic mean over directions.", "The distance to the next band is the least at one k-point, among the states within 0.1 eV of the edge.", "Values are capped at 50 mₑ. A heavier mass is only rough, and the interpolation's noise can make it far too light.", "Coordinates of k are in the reciprocal axes of the conventional cell.", "The remaining notes are on the crystal's structure and ground state.", "In a crystal of molecules, the gap in r²SCAN+rVV10 was typically 35 to 45% narrower than by G₀W₀ in our tests."], "caution": "Some of these results are doubtful; see the notes after them.", "structure": {"cell": {"a": 14.963, "b": 7.358, "c": 13.061, "beta": 109.73}, "sites": [["C", "4a", 0, 0.0086, 0], ["C", "4a", 0.0026, 0.1334, 0.6966], ["C", "4a", 0.0186, 0.478, 0.971], ["C", "4a", 0.0774, 0.0404, 0.0939], ["C", "4a", 0.0804, 0.0279, 0.695], ["C", "4a", 0.091, 0.3931, 0.4619], ["C", "4a", 0.1518, 0.1744, 0.3839], ["C", "4a", 0.1777, 0.3478, 0.5337], ["C", "4a", 0.229, 0.4138, 0.645], ["C", "4a", 0.3081, 0.1401, 0.5351], ["C", "4a", 0.4229, 0.4077, 0.0042], ["C", "4a", 0.4249, 0.335, 0.1034], ["C", "4a", 0.4923, 0.1925, 0.7754], ["H", "4a", 0.0006, 0.2342, 0.2073], ["H", "4a", 0.0099, 0.363, 0.9156], ["H", "4a", 0.0029, 0.1922, 0.7728], ["H", "4a", 0.0393, 0.4242, 0.0533], ["H", "4a", 0.1366, 0.1194, 0.0877], ["H", "4a", 0.1904, 0.4745, 0.1656], ["H", "4a", 0.2368, 0.3061, 0.7052], ["H", "4a", 0.2997, 0.464, 0.6526], ["H", "4a", 0.3153, 0.0987, 0.6176], ["H", "4a", 0.3175, 0.0232, 0.4897], ["H", "4a", 0.3607, 0.2437, 0.5364], ["H", "4a", 0.3619, 0.3843, 0.9316], ["H", "4a", 0.3655, 0.2545, 0.1079], ["H", "4a", 0.4306, 0.2444, 0.7929], ["H", "4a", 0.4496, 0.0438, 0.952], ["H", "4a", 0.4814, 0.0484, 0.7556], ["H", "4a", 0.5004, 0.4374, 0.423], ["B", "4a", 0.1661, 0.0151, 0.3054], ["N", "4a", 0.0773, 0.2874, 0.3702], ["N", "4a", 0.2136, 0.2147, 0.4838], ["Cl", "4a", 0.1907, 0.2036, 0.8912], ["Cl", "4a", 0.2785, 0.0791, 0.2747]], "relaxed_in": "r²SCAN+rVV10", "starting_structure": "a measured one from the Crystallography Open Database"}, "values": {"electron_mass_mₑ": 6.9, "electron_masses_by_direction_mₑ": {"at 6° from c": 5.1, "along b": 5.8, "at 6° from the normal to the bc plane": 15}, "electron_density_of_states_mass_mₑ": 7.2, "effective_density_of_conduction_states_at_300_K_per_cm3": 4.9e+20, "conduction_bottom_at": "near k = (0, 0.47, 0)", "distance_to_the_next_conduction_band_eV": 0.0, "hole_mass_mₑ": 8.8, "hole_masses_by_direction_mₑ": {"along b": 3.5, "at 9° from c": 24, "at 9° from the normal to the bc plane": "over 50"}, "hole_density_of_states_mass_mₑ": 9.0, "effective_density_of_valence_states_at_300_K_per_cm3": 6.7e+20, "valence_top_at": "zone-boundary point k = (0.5, 0.5, 0)", "distance_to_the_next_valence_band_eV": 0.0}, "ground_state": {"method": "r²SCAN+rVV10", "program": "dft", "energy_above_hull_meV_per_atom": 176, "magnetic_order": "none"}, "notes_on_the_results": {"notes": ["The valence band comes within 0.02 eV of its top at a point near k = (0, 0.47, 0) too.", "Holes, whose edge lies at the zone-boundary point k = (0.5, 0.5, 0): 3.50 mₑ along b, 24.0 at 9° from c and 79 at 9° from the normal to the bc plane, with a harmonic mean of 8.82. Their band comes within 0.02 eV of that edge at a point near k = (0, 0.47, 0), where the gap counts as direct. Their density-of-states mass, with all bands and valleys, is 8.97 mₑ. At the edge's own wavevector, the next band lies 0.07 eV lower. Among the states within 0.1 eV of the edge, that vertical distance falls to zero.", "HSE06 puts a band edge in another valley, so the masses may differ from these."], "on_the_method": {"known_error": "We have no test on crystals of molecules or on bands as narrow as its electrons' and holes', whose masses depend strongly on the functional, and whose real carriers often hop as small polarons."}}, "run_times": {"this_property": ["r²SCAN+rVV10 single point with band energies, 5 runs (70 atoms, 15 k-points): from 29 s (bands at 23 k-points) to 3.4 min (bands at 320 k-points) on 16 vCPUs (Intel Xeon), summing to 9.7 min.", "BoltzTraP2, band interpolation and Boltzmann transport (70 atoms, 7 bands, 219 irreducible k-points): 3 s on 4 vCPUs (AMD EPYC).", "Together these used 2.6 vCPU-hours."]}}